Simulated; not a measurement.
{"formula": "NpNF", "space_group": "Pmmn", "property": "magnetic ground state among collinear orders", "method": {"name": "r²SCAN", "program": "dft", "known_error": "On compounds of Ce, Yb and the actinides in our tests, it told rightly whether a magnet has a net moment or is an antiferromagnet in 29 of 41, and gave moments to 30 of 43 that have no magnetic order."}, "notes": ["The moments are spins alone, and a site's is that within a sphere whose radius is about 0.4 of its atom's shortest bond.", "The values with spin–orbit coupling rest on a further run, with no atom moved and the spins started along c. All the others leave it out. A small change in an actinide's spin doesn't show that the coupling matters little.", "A partly filled 5f shell has several states in r²SCAN, and a calculation can end in one that is up to 0.1 eV per atom above the lowest, with another gap and another ranking of the magnetic orders. An order of the 5f electrons can distort a crystal far more here than it really does: in our tests it strained a cubic one by 3.5%.", "The moments on neptunium are the spins alone, without the orbital moment, which opposes the spin and is usually as large or larger. The real moments on neptunium, and their order, may be quite different, or they may vanish.", "r²SCAN puts the filled 5f levels of neptunium too high and the empty ones too low, so the real gap may be much wider than r²SCAN's, as it was by 1.5 to 2 eV in our tests of three dioxides."], "caution": "Some of these results are doubtful; see the notes after them.", "structure": {"origin_choice": 2, "cell": {"a": 3.833, "b": 3.946, "c": 5.738}, "sites": [["Np", "2a", 0.25, 0.25, 0.2016], ["N", "2b", 0.25, 0.75, 0.0163], ["F", "2b", 0.25, 0.75, 0.5206]], "relaxed_in": "r²SCAN", "starting_structure": "a guess, made by putting other elements into another crystal's structure, and relaxing or resizing it with learned potentials"}, "values": {"magnetic_order": "ferromagnetic", "kind_of_order_is_decided_in_this_method": false, "net_moment_μB_per_formula_unit": 3.0, "magnetisation_T": 0.81, "site_moments_μB": {"Np": 2.63, "N": -0.15}, "with_spin_orbit": {"sizes_of_spin_moments_μB": {"Np": 2.49}, "net_spin_moment_μB_per_formula_unit": 2.87}, "without_it_on_the_same_k_points": {"sizes_of_spin_moments_μB": {"Np": 2.63}, "net_spin_moment_μB_per_formula_unit": 3.0}, "list_of_orders_from_another_structure_or_filling": [{"order": "spins opposed in 1/4 of the Np–Np pairs at 3.58 Å, 1/4 at 3.90 Å and half at 5.68 Å", "energy_meV_per_magnetic_atom": -6.6}, {"order": "parallel spins", "energy_meV_per_magnetic_atom": 0}, {"order": "spins opposed in half of the Np–Np pairs at 3.58 Å, half at 3.90 Å and all at 5.68 Å", "energy_meV_per_magnetic_atom": 10.8}, {"order": "spins opposed in half of the Np–Np pairs at 3.58 Å, half at 3.90 Å and none at 5.68 Å", "energy_meV_per_magnetic_atom": 10.8}, {"order": "spins opposed in all of the Np–Np pairs at 3.58 Å, none at 3.90 Å and all at 5.68 Å", "energy_meV_per_magnetic_atom": 213}]}, "ground_state": {"method": "r²SCAN", "program": "dft", "energy_above_hull_meV_per_atom": 0}, "notes_on_the_results": {"notes": ["Opposed spins lay about as low or lower in the rougher runs, and that order may not have been relaxed in the structure by which parallel spins then gained, so the kind of order isn't decided.", "By their coarse meshes of k-points, the list's energies can be several meV off.", "The runs in the list of orders had another structure, spin state or filling of the orbitals than the ground state, so their energies don't measure the coupling of its spins.", "The crystal's relaxation began in space group P4/nmm with 6 atoms in the primitive cell, and didn't keep that symmetry.", "This is the lowest state found from 11 collinear starts. The list's distances and energies, per Np, are from rougher runs with fewer k-points, on the structure to which parallel spins first relaxed. With the two compared states relaxed and with the full k-points, the best other state of short period (spins opposed in half of the pairs at 3.58 Å, half at 3.90 Å and all at 5.68 Å) lies 33 meV per Np higher. An order that turns over less often, as with two layers up and two down, or unevenly, as with one spin in four, lies closer to parallel spins, at +18.1 meV per Np with the full k-points, but isn't counted as the best other state. The list leaves out further states, from +42 up. In the list, the states at 0 and +213 are metals.", "Parallel spins gain 56 meV per Np by a distortion that changes the crystal's symmetry, to which an opposed order led. Much of that gain may come from another filling of the f orbitals, and not from the atoms' moves.", "Another order, which lay 10.8 meV per Np above parallel spins in the rougher runs, has no final run on this state's structure. So their lead may be smaller."]}}